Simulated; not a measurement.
{"formula": "Ac2MgZrO6", "space_group": "P2_1/c", "property": "spin–orbit splittings at the band edges", "method": {"name": "r²SCAN with spin–orbit coupling", "program": "dft", "known_error": "In our tests on 11 semiconductors with no atom heavier than tellurium, r²SCAN's split-off energies were typically 5% under the measured ones (in Carrier and Wei, arXiv:cond-mat/0403409), while its gaps are usually too narrow, and its spin splittings have had only one test against measurement (Sakano et al., arXiv:1205.3005)."}, "notes": ["The bands, and so the gap, were made self-consistent with spin–orbit coupling, with no atom moved.", "The crystal has an inversion, which with time reversal keeps every level twofold, so no band's spins are split.", "The remaining notes are on the crystal's structure and ground state.", "The gap in r²SCAN is typically 20 to 30% too narrow, by our tests."], "caution": "Some of these results are doubtful; see the notes after them.", "values": {"r²SCAN_gap_without_the_coupling_eV": 5.1, "r²SCAN_gap_with_the_coupling_eV": 5.05, "valence_top_at": "Γ", "conduction_bottom_at": "Γ", "valence_spin_splitting_meV": 0, "valence_spin_splitting_coefficient_α_eV_Å": 0, "conduction_spin_splitting_meV": 0, "conduction_spin_splitting_coefficient_α_eV_Å": 0}, "structure": {"cell": {"a": 5.802, "b": 5.817, "c": 10.036, "beta": 125.19}, "sites": [["Mg", "2a", 0, 0, 0], ["Ac", "4e", 0.2424, 0.029, 0.7491], ["Zr", "2d", 0.5, 0, 0.5], ["O", "4e", 0.1772, 0.2159, 0.4595], ["O", "4e", 0.2415, 0.7174, 0.4579], ["O", "4e", 0.328, 0.0182, 0.2508]], "relaxed_in": "r²SCAN", "starting_structure": "a calculated one from the Alexandria database"}, "ground_state": {"method": "r²SCAN", "program": "dft", "energy_above_hull_meV_per_atom": 0, "magnetic_order": "none"}, "notes_on_the_results": {"notes": ["Without the coupling, the valence edge at Γ has three levels within 105 meV. With it, the second pair of levels there lies 56 meV lower than the first, and the third 233 meV lower. The closest fit to one threefold level has a split-off energy of 192 meV. That doesn't count as a value, since without the coupling another level lies only 137 meV beyond them, and may be among those pairs.", "Without the coupling, the conduction edge isn't a threefold level that lies clear of the other bands, so it gets no split-off energy."]}, "run_times": {"this_property": ["r²SCAN+SOC single point with band energies (20 atoms, 36 k-points, with a search for the band edges over many further k-points): 5.4 min on 16 vCPUs (AMD EPYC)."]}}